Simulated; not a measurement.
{"formula": "Sr2ZrO4", "space_group": "Pbam", "property": "point defect", "of": {"defect": "Li on Sr's site"}, "method": {"name": "DD-RSH-CAM supercell at one k-point, with the atoms held where r²SCAN left them after a search in PBEsol, and corrected for its size", "program": "VASP 6.6.1, with our DFT code for the band gap and the permittivities, and pydefect 0.10.1 for the correction", "known_error": "Four deep acceptors' levels were 0.4 to 1.2 eV deeper than measured."}, "notes": ["Charges from +1 to −1 were calculated, in a supercell of 84 atoms whose images lie 11.8 Å apart. There, at one mean-value k-point, away from Γ, VASP relaxed nine defect structures with PBEsol, and then, with r²SCAN, the best at each charge that the defect held. A relaxation stops, often at its first step in the second functional, once it is predicted to gain under 4 meV more in the first or 8 meV in the second, and that gain is counted. One that runs out of steps may have up to 50 meV left. The size correction (after Kumagai and Oba) uses a static permittivity of 12 to 50 by axis.", "VASP then ran DD-RSH-CAM on three of the defect's structures and on the perfect cell, with the atoms held. Those are the states that were stable in r²SCAN or might become so, and the hybrid hasn't tested any other charge. The valence-band top is the perfect cell's highest level, moved by r²SCAN's step from its k-point to the true top, and the gap of 6.6 eV is DD-RSH-CAM's by our DFT code. DD-RSH-CAM's share of exact exchange falls from 100% at short range to 26% at long range, which is the inverse of the crystal's electronic permittivity, and is half way between at 0.3 Å. Where a band edge is made of d levels whose shell isn't full, DD-RSH-CAM's gap can be far too wide: by 1 to 3 eV in the monoxides from MnO to NiO (Liu et al., 2020, J. Phys.: Condens. Matter 32, 015502). In our tests it is 0.7 eV too wide in TiO₂, whose shell is empty, and in LiCoO₂, whose cobalt has no moment, it is 6.5 eV where HSE06 gives 4.2.", "This Li has no valence electron left to give once the defect's charge is −1, so at +1 the further holes are on the host's atoms. Only the nearest neighbours are listed, so longer bonds may be left out.", "The remaining notes are on the crystal's structure and ground state.", "The gap in r²SCAN is typically 20 to 30% too narrow, by our tests."], "caution": "Some of these results are doubtful; see the notes after them.", "values": {"host_band_gap_eV": 6.55, "stable_charges": [1, 0, -1], "transition_levels": [{"charges": "+1/0", "above_valence_band_eV": 1.32, "below_conduction_band_eV": 5.23}, {"charges": "0/-1", "above_valence_band_eV": 2.04, "below_conduction_band_eV": 4.51}]}, "structure": {"cell": {"a": 6.052, "b": 10.252, "c": 3.381}, "sites": [["Sr", "4g", 0.0669, 0.3204, 0], ["Zr", "2b", 0, 0, 0.5], ["O", "4g", 0.2146, 0.0458, 0], ["O", "4h", 0.1322, 0.8139, 0.5]], "relaxed_in": "r²SCAN", "starting_structure": "a calculated one from the Open Quantum Materials Database"}, "ground_state": {"method": "r²SCAN", "program": "our DFT code", "energy_above_hull_meV_per_atom": 30, "magnetic_order": "none"}, "notes_on_the_results": {"notes": ["As the Fermi level rises through the gap, the defect's charge goes from +1 to 0, then −1. (+1/0) lies 1.32 eV above the valence-band top and 5.23 eV below the conduction-band bottom. (0/−1) lies 2.04 eV above the valence-band top and 4.51 eV below the conduction-band bottom.", "Counting from the valence-band top, the study from r²SCAN's energies, in HSE06's gap of 5.1 eV, has (+1/0) unsettled at 0.17 eV; (0/−1) at 1.04 eV. That puts (0/−1) 4.07 eV below HSE06's conduction-band bottom. That study's energy at a charge of 0 isn't plain r²SCAN's, whose self-interaction tends to spread a carrier. The trapped hole's energy is taken from its orbital, as calculated in the same structure without that carrier.", "At a charge of −1, it has 5 O at 2.08 to 2.58 Å, where Sr had 7 O at 2.49 to 2.95 Å (of which 2 O are now 3.27 to 3.65 Å away), and lies 0.9 Å off the site. At a charge of 0, with one unpaired electron and 82% of the atoms' spin on one O, it has 5 O at 2.07 to 2.55 Å, where Sr had 7 O at 2.49 to 2.95 Å (of which 2 O are now 3.26 to 3.54 Å away), and lies 0.9 Å off the site. At a charge of +1, it has 6 O at 2.00 to 2.97 Å, where Sr had 7 O at 2.49 to 2.95 Å (of which 1 O is now 2.93 Å away), and lies 0.4 Å off the site, and one O atom has moved 1.1 Å towards the defect's site, and two O have formed a bond of 1.54 Å.", "At a charge of +1, DD-RSH-CAM leaves a force of 1.5 eV/Å, net of any in the perfect cell, on an atom, so that state might gain up to some tenths of an eV by relaxing. With self-interaction taken out, the study in r²SCAN traps a hole 1.04 eV from the valence-band top, at a charge of 0. Methods can differ by half an eV or more on such a carrier, even on one structure.", "In the study in r²SCAN, the last hole at a charge of +1 is bound hardly more deeply, if at all, than one that traps itself in the perfect crystal, which gains 0.61 eV with its self-interaction avoided. So it may belong or pass to the host, and that charge may not be stable.", "The remaining notes are on the crystal's structure and ground state.", "Another structure of this formula, one built by analogy in space group P4_2/ncm, lies 15 meV per atom below the crystal."]}, "run_times": {"this_property": ["Our DFT code, r²SCAN DFPT permittivity and Born charges with their ground state (14 atoms, 48 k-points, further k-points of its own for the field's response): 9 s on 16 vCPUs (AMD EPYC).", "Our DFT code, RPA@r²SCAN dielectric matrix at one q-point with its ground state (14 atoms, 4 k-points, 875 empty bands, 150 eV screening cutoff): 21 s on 16 vCPUs (Intel Xeon).", "Our DFT code, DD-RSH-CAM single point (14 atoms, 30 k-points): 31 s on 16 vCPUs (Intel Xeon).", "Our DFT code, DD-RSH-CAM's screened stand-in single point with band energies (14 atoms, 30 k-points, bands at 3 k-points): 82 s on 16 vCPUs (Intel Xeon).", "Our DFT code, r²SCAN single point (14 atoms, 48 k-points): 11 s on 4 vCPUs (AMD EPYC).", "Our DFT code, HSE06 single point with band energies (14 atoms, 30 k-points, bands at 3 k-points): 43 s on 16 vCPUs (AMD EPYC).", "Our DFT code, r²SCAN single point with band energies (14 atoms, 135 k-points, bands at 4 k-points): 17 s on 4 vCPUs (AMD EPYC).", "Our DFT code, r²SCAN DFPT Γ-point phonons, permittivity and Born charges with their ground state (14 atoms, 48 k-points, further k-points of its own for the field's response): 21 s on 16 vCPUs (AMD EPYC).", "pydefect, finite-size charge corrections, 19 runs: 2 to 5 s each on 4 vCPUs, summing to 62 s.", "Its runs, timed or not, include those on the perfect crystal, and the semilocal search for the defect's structures."]}}